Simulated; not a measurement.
{"formula": "PbLu2Te4", "space_group": "P2/m", "property": "spin–orbit splittings at the band edges", "method": {"name": "r²SCAN with spin–orbit coupling", "program": "dft", "known_error": "In our tests on 11 semiconductors with no atom heavier than tellurium, r²SCAN's split-off energies were typically 5% under the measured ones (in Carrier and Wei, arXiv:cond-mat/0403409), while its gaps are usually too narrow, and its spin splittings have had only one test against measurement (Sakano et al., arXiv:1205.3005)."}, "notes": ["The bands, and so the gap, were made self-consistent with spin–orbit coupling, with no atom moved.", "The crystal has an inversion, which with time reversal keeps every level twofold, so no band's spins are split.", "Coordinates of k are in the reciprocal axes of the conventional cell.", "The remaining notes are on the crystal's structure and ground state.", "Without spin–orbit coupling, the gap in r²SCAN+rVV10 of a compound of Pb, Bi or Po can be far wider than the real one, as it is in PbTe and Bi₂Te₃.", "With spin–orbit coupling a gap in r²SCAN+rVV10 is usually too narrow, so it needn't be nearer the real one than the gap without."], "caution": "The crystal's structure or ground state is in some doubt; see the notes after the results.", "structure": {"cell": {"a": 7.397, "b": 4.329, "c": 7.82, "beta": 107.68}, "sites": [["Pb", "1a", 0, 0, 0], ["Lu", "1f", 0, 0.5, 0.5], ["Lu", "1g", 0.5, 0, 0.5], ["Te", "2m", 0.2456, 0, 0.7294], ["Te", "2n", 0.2638, 0.5, 0.265]], "relaxed_in": "r²SCAN+rVV10", "starting_structure": "a calculated one, made by putting other elements into a structure from the Materials Project or the Crystallography Open Database and relaxing it with the learned potential PET-OMat"}, "values": {"r²SCAN_gap_without_the_coupling_eV": 1.43, "r²SCAN_gap_with_the_coupling_eV": 0.93, "valence_top_at": "Γ", "conduction_bottom_at": "zone-boundary point k = (0, 0.5, 0.5)", "valence_split_off_energy_eV": 0.69, "valence_spin_splitting_meV": 0, "valence_spin_splitting_coefficient_α_eV_Å": 0, "conduction_spin_splitting_meV": 0, "conduction_spin_splitting_coefficient_α_eV_Å": 0}, "ground_state": {"method": "r²SCAN+rVV10", "program": "dft", "energy_above_hull_meV_per_atom": 37, "magnetic_order": "none"}, "notes_on_the_results": {"notes": ["Without the coupling, the valence edge at the zone-boundary point k = (0, 0, 0.5) has three levels within 259 meV. With it, the second pair of levels there lies 212 meV lower than the first, and the third 826 meV lower. That fits one threefold level which the crystal field has split, with a split-off energy of 694 meV, though the levels' orbitals weren't examined.", "Without the coupling, the conduction edge isn't a threefold level that lies clear of the other bands, so it gets no split-off energy.", "The remaining notes are on the crystal's structure and ground state.", "Another structure of this formula, one built by analogy with a form of PbLu₂S₄, in space group Pnma, lies 9 meV per atom below the crystal."]}, "run_times": {"this_property": ["r²SCAN single point, 2 runs (7 atoms): 6 s (36 k-points) and 19 s (168 k-points) on 4 vCPUs (Intel Xeon 6975P-C).", "r²SCAN single point with band energies, 3 runs (7 atoms, 36 k-points): from 10 s (bands at 20 k-points) to 27 s (bands at 108 k-points) on 4 vCPUs (Intel Xeon 6975P-C), summing to 54 s.", "r²SCAN+SOC single point with band energies (7 atoms, 36 k-points, with a search for the band edges over many further k-points): 10 s on 16 vCPUs (Intel Xeon).", "Together these used 7.9 vCPU-minutes."]}}